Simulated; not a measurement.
{"formula": "SrMo2O4(AsO4)2", "space_group": "P2_1/c", "property": "relaxed structure and formation energy", "method": {"name": "r²SCAN", "program": "dft", "known_error": "On oxides and halides in our tests, it missed measured formation enthalpies by 0.07 eV per atom and volumes by 1% on average. Its competing phases and elements may have used any of our builds. Put on one zero, their energies agreed within 0.13 meV per atom in nine of ten, but about one magnetic run in fifty ended in another state."}, "notes": ["A learned potential took the relaxation's first steps, and DFT finished it. No distortion of lower symmetry was looked for, except any that an order of spins or orbitals brings, so the crystal may be unstable against one.", "The hull is built from a list of measured and predicted phases of these elements, in the same method. Most of those were relaxed by a learned potential and then loosely by DFT, which in a few left the potential's cell as it was.", "In our tests the cohesive energies of 22 transition metals missed by 0.4 eV per atom on average, and a compound carries its elements' errors in proportion.", "A label such as O1 counts that element's sites, in the structure's order.", "Our list of phases has no other structure of this formula, so none was compared.", "In a wide-gap oxide of Ti, V, Nb, Ta, Mo or W, the gap in r²SCAN is typically 0 to 15% below the measured edge of absorption, by our tests."], "structure": {"cell": {"a": 6.581, "b": 6.876, "c": 10.543, "beta": 91.63}, "sites": [["Sr", "2a", 0, 0, 0], ["Mo", "4e", 0.2517, 0.0454, 0.6647], ["As", "4e", 0.2428, 0.041, 0.3454], ["O", "4e", 0.0477, 0.6198, 0.8405], ["O", "4e", 0.2125, 0.6787, 0.0963], ["O", "4e", 0.2243, 0.185, 0.4728], ["O", "4e", 0.2432, 0.1474, 0.2016], ["O", "4e", 0.2575, 0.5102, 0.3222], ["O", "4e", 0.4615, 0.5899, 0.8603]], "relaxed_in": "r²SCAN", "before_relaxation": {"source": "a calculated one from the Materials Project", "space_group": "P2_1/c", "cell": {"a": 6.682, "b": 7.034, "c": 10.683, "beta": 91.42}, "sites": [["Sr", "2a", 0, 0, 0], ["Mo", "4e", 0.2515, 0.0476, 0.6641], ["As", "4e", 0.2424, 0.0417, 0.3448], ["O", "4e", 0.0477, 0.6202, 0.8396], ["O", "4e", 0.2145, 0.6764, 0.0966], ["O", "4e", 0.2231, 0.1857, 0.4731], ["O", "4e", 0.2426, 0.1467, 0.1996], ["O", "4e", 0.2567, 0.5066, 0.323], ["O", "4e", 0.4601, 0.5909, 0.86]]}}, "values": {"formation_energy_eV_per_atom": -1.975, "energy_above_hull_meV_per_atom": 23, "cohesive_energy_eV_per_atom": 5.09, "band_gap_eV": 3.13, "gap_is_direct": false, "least_direct_gap_eV": 3.24, "density_g_per_cm3": 4.33, "volume_Å3_per_atom": 14.02, "magnetic_order": "none", "dimensions_of_bonding": 3, "is_polar": false, "nearest_neighbours_Å": {"As–O": 1.68, "Mo–O": 1.7, "Sr–O": 2.56}, "neighbours": {"Sr": "8 O at 2.56 to 2.81 Å [2 more O at 3.13 Å]", "Mo": "6 O (2 at 1.70 to 1.72 and 4 at 1.94 to 2.24 Å, the nearest two 102° apart) [MoO₆ octahedron, uneven bonds, angles 74 to 103°]", "As": "4 O (2 at 1.68, 1 at 1.69 and 1 at 1.70 Å) [AsO₄ tetrahedron, angles 106 to 118°]", "O1 and O6": "1 As at 1.69 to 1.70 Å and 1 Mo at 1.94 to 2.03 Å (As–O–Mo 125 to 137°)", "O2 and O5": "1 Mo at 1.70 to 1.72 Å and 1 Sr at 2.56 to 2.79 Å", "O3 and O4": "1 As at 1.68 Å, 1 Mo at 2.15 to 2.24 Å (As–O–Mo 118 to 126°) and 1 Sr at 2.64 to 2.81 Å"}, "shortest_distances_of_other_pairs_Å": {"Sr–Mo": 3.92}, "lowest_mixture_of_other_formulas": [{"formula": "SrAs2O6", "space_group": "P6_3/mcm", "share_of_atoms": 0.529, "formation_energy_eV_per_atom": -1.934, "structure_is_from": "the Materials Project"}, {"formula": "MoO3", "space_group": "P2_1/c", "share_of_atoms": 0.471, "formation_energy_eV_per_atom": -2.069, "structure_is_from": "the Materials Project"}], "energy_above_that_mixture_meV_per_atom": 23}, "notes_on_the_results": {"notes": ["Through its 8 O, Sr shares edges with 2 Mo, and corners with 4 Mo and 4 As. Through its 6 O, Mo shares an edge with 1 Sr, and corners with 2 Sr and 4 As. Through its 4 O, As shares corners with 2 Sr and 4 Mo.", "The formation energy is relative to fcc Sr (ferromagnetic in r²SCAN, unlike the real metal; the moments lower that metal by about 8 meV per Sr atom), bcc Mo, black As (not its usual form) and O₂ molecules.", "The MoO₃ in the mixture lies 28 meV per atom below a measured form, which is in space group Pnma (COD 9014987).", "The relaxed crystal is itself among the listed phases, one from the Materials Project, and the Materials Project or the COD lists a sample in its space group.", "No moments survive from a start with parallel spins.", "The band gap is indirect, from a point near k = (0, 0.33, 0) to a point near k = (0.5, 0.29, 0). The least direct gap lies at a point near k = (0.5, 0.37, 0). Here k is in the reciprocal axes of the conventional cell."]}, "run_times": {"relaxation_and_ground_state": ["The learned potential PET-MAD, first guess at the structure, which DFT may not use (34 atoms): 16 s on 4 vCPUs (AMD EPYC).", "r²SCAN single point, 2 runs (34 atoms): 9 s (24 k-points, spin-polarised) and 15 s (90 k-points) on 16 vCPUs (AMD EPYC).", "r²SCAN relaxation (34 atoms, 24 k-points, 6 steps): 12 s on 16 vCPUs (AMD EPYC).", "r²SCAN single point with band energies, 3 runs (34 atoms, 24 k-points): from 11 s (bands at 9 k-points) to 24 s (bands at 73 k-points) on 16 vCPUs (AMD EPYC), summing to 48 s.", "Together these used 23 vCPU-minutes."]}}